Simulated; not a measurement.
{"material": "amorphous SiO₂/largely crystalline HfO₂ with an oxide layer of Yb", "family": "dipole layers between amorphous silica and largely crystalline hafnia", "design": {"dopant": "Yb", "codopant": null, "share": 50}, "added_cations_1e14_per_cm2": {"Yb": 7.26}, "method": "Learned potentials made this structure. NEP89 quenched the two films, and PET-MAD relaxed them, and then, with every mass set to 25 u, melted the middle of the stack at 5000 K, held it at 3200 K for 4.5 ps, cooled it to 1400 K in 9 ps and then to 100 K, and relaxed it. r²SCAN in VASP at 420 eV (PAW, Γ point, dipole correction) then relaxed it for up to 12 steps, towards 0.12 eV/Å. Atoms tagged 0 stayed where the potentials put them, and those tagged 2 moved as one body. A threshold shift is the vacuum step of a blank, which is the same stack with a layer of HfO₂, less this stack's. The learned potential is poor for open 4f shells, so it melted Lu in place of Yb, and only the DFT relaxation tells the two apart. There Yb is trivalent, with its 4f electrons held in the core, so their levels are left out of the gap. Our DFT code has no PAW file of Eu, Gd or Yb with 4f in the core, so VASP calculated these cells. The undoped ones are our DFT code's.", "check_against_measurements": "This method missed its check: for six elements, differences between mean shifts were 0.32 V off, where 0.25 was allowed and predicting no change gives 0.44. That supports a large change's direction, and not its size. The other quantities are unchecked. No measured shift was compared for Yb.", "limits": "There is no silicon channel, gate metal or fixed charge, and the layer was put at the interface by hand. The potentials have no explicit long-range electrostatics. PET-MAD's energies favour large dipoles more than r²SCAN's do, so it probably exaggerates differences between layers. The slab's free faces can set its gap. The melt's height is fixed by an assumed volume for each oxide, which the added thickness mostly repeats.", "note": "This is one small glass. Its step scatters from glass to glass by 0.6 to 1.2 V, depending on the layer, so only the mean of many is a prediction. A state's shares are of its weight inside VASP's PAW spheres, and another division would give other shares.", "zero_of_the_shifts": "The blank only adds HfO₂ to HfO₂, which should shift nothing, yet its vacuum step lies 0.26 ± 0.05 V from that of the stack with no layer, for an unknown cause. So the zero of these shifts is unsure by about that much, and those from the blank were mostly more negative than the measured ones.", "threshold_shift_of_all_cells_V": {"mean": -0.272, "standard_error": 0.088, "cells": 127, "mean_from_the_stack_with_no_layer": -0.004}, "r2SCAN": {"vacuum_step_hafnia_less_silica_eV": -0.225, "slab_gap_eV": 3.84, "highest_filled_state_shares": {"O": 0.94, "Si": 0.0, "Hf": 0.06, "Yb": 0.0}, "lowest_empty_state_shares": {"O": 0.19, "Si": 0.01, "Hf": 0.75, "Yb": 0.06}, "threshold_shift_V": -0.571, "largest_force_left_eV_per_angstrom": 0.274, "dopants": {"Yb": {"effective_coordination_number": 5.06, "oxygen_bond_angstrom": 2.198, "share_of_its_oxygens_on_Si": 0.45, "share_of_its_oxygens_on_Hf": 0.66}}, "Si_O_Si_bridges": 42, "oxygens_on_one_Si": 12, "O_O_bonds": 0}, "structure_from_the_learned_potentials": {"cell_angstrom": [10.5, 10.5, 29.0], "elements": "O Si O O Si O O O Si O O O Si Si O O Si O O Si Si Si O O O O O O O Si Si O O Si O Si Si O Si O O O O O O O Si O O Si O Si O Si O Si O O O Si O O O Si O O Si Si O O O O O O Hf O O Hf O Hf O Hf O O Hf O O O O O O Hf O O Hf Hf O O Hf O Hf O O O O O O Hf Hf Hf O Hf O Hf Hf O Hf O O O O Hf O O O Hf Hf O O Hf O O O Hf O O Hf O O O Hf O O O O O O O O O Yb O O Yb O Yb O Yb Yb Yb Yb O O Yb", "tags": "11101001111001111000000001101101110011010000100011111010011010010000101122212222121121212211212111112211211111222112112211221221122212111222122111111111111111111111", "positions_angstrom": [[10.296, 0.038, 12.686], [0.16, 10.186, 11.137], [5.977, 6.146, 9.155], [5.727, 4.44, 7.294], [5.114, 8.681, 11.31], [9.86, 3.636, 5.894], [4.069, 10.345, 7.633], [8.899, 6.372, 10.598], [9.642, 5.554, 14.564], [6.827, 3.746, 9.609], [5.046, 3.187, 13.708], [3.89, 1.062, 5.29], [5.192, 7.603, 6.078], [6.9, 0.004, 9.617], [1.334, 5.031, 10.478], [3.166, 5.899, 9.071], [1.592, 6.135, 9.3], [2.062, 2.992, 5.643], [9.553, 6.292, 6.052], [6.739, 4.906, 8.452], [4.602, 10.347, 6.088], [10.162, 10.208, 6.52], [0.714, 2.523, 7.831], [4.682, 3.587, 5.206], [3.867, 2.398, 7.549], [7.053, 5.463, 12.346], [2.494, 1.277, 12.499], [0.279, 1.008, 5.723], [7.635, 1.226, 10.614], [9.75, 7.607, 9.952], [3.622, 2.554, 5.929], [0.859, 7.401, 10.028], [4.183, 9.939, 11.766], [8.523, 5.299, 11.778], [6.201, 0.14, 6.255], [4.479, 6.776, 8.922], [9.354, 10.203, 14.057], [0.136, 1.171, 10.386], [4.22, 1.172, 8.575], [3.264, 1.11, 9.874], [7.399, 4.626, 5.318], [4.439, 8.884, 5.38], [8.222, 4.952, 7.765], [5.248, 6.187, 5.284], [5.768, 1.025, 9.05], [1.017, 6.368, 7.76], [5.783, 4.693, 5.702], [9.318, 7.638, 8.388], [1.594, 1.765, 14.982], [2.309, 4.775, 11.819], [1.701, 9.77, 10.995], [2.919, 0.329, 11.278], [1.367, 3.93, 12.782], [8.778, 4.847, 6.219], [0.458, 6.406, 15.009], [7.301, 9.563, 6.758], [8.658, 9.953, 5.979], [8.93, 1.301, 14.277], [5.763, 0.538, 14.245], [10.303, 7.266, 7.144], [6.459, 9.405, 10.702], [10.142, 0.188, 8.074], [4.367, 7.405, 7.449], [8.008, 2.778, 10.132], [7.586, 9.566, 8.361], [0.325, 8.695, 6.49], [10.347, 1.604, 8.842], [0.586, 2.57, 6.215], [9.01, 2.513, 8.914], [6.732, 8.081, 6.356], [9.579, 9.083, 10.639], [4.381, 7.912, 10.082], [8.731, 9.486, 21.779], [5.232, 6.763, 21.978], [1.733, 8.237, 23.364], [7.806, 1.168, 17.128], [3.474, 1.842, 23.788], [10.479, 0.401, 22.258], [5.225, 4.234, 21.782], [10.479, 5.65, 22.265], [8.49, 6.477, 15.327], [5.234, 8.237, 23.369], [7.057, 5.361, 20.06], [4.667, 1.917, 16.481], [6.98, 0.399, 22.265], [4.99, 10.11, 17.952], [6.978, 1.839, 23.793], [0.032, 0.402, 20.166], [10.482, 9.532, 23.731], [1.73, 6.763, 21.976], [4.466, 3.033, 19.274], [9.284, 0.733, 18.566], [1.729, 1.513, 21.972], [9.553, 5.679, 12.955], [8.726, 2.986, 23.369], [8.798, 4.393, 19.567], [3.39, 0.318, 20.16], [10.297, 1.73, 17.023], [5.176, 3.858, 15.761], [3.348, 5.679, 20.049], [1.726, 2.985, 23.366], [6.985, 9.533, 23.742], [8.136, 9.213, 13.844], [2.122, 0.872, 18.104], [3.482, 7.093, 23.788], [5.274, 6.835, 18.339], [7.092, 3.088, 15.283], [4.013, 1.319, 18.469], [1.266, 0.321, 16.32], [5.102, 4.876, 19.439], [10.478, 1.838, 23.789], [3.48, 5.65, 22.263], [8.731, 6.764, 21.977], [2.43, 5.976, 14.971], [1.611, 6.583, 19.43], [8.729, 1.516, 21.976], [8.866, 8.174, 19.954], [0.318, 8.147, 19.969], [3.484, 9.535, 23.74], [10.483, 7.091, 23.792], [10.398, 5.511, 20.104], [4.294, 8.25, 17.391], [5.237, 9.484, 21.783], [5.23, 1.512, 21.979], [8.083, 9.76, 19.224], [8.733, 8.237, 23.366], [6.979, 5.648, 22.266], [9.774, 3.968, 14.895], [8.622, 7.251, 18.197], [3.479, 0.399, 22.262], [6.97, 4.281, 23.743], [1.736, 9.484, 21.779], [8.822, 2.49, 19.382], [5.226, 2.987, 23.368], [3.052, 10.168, 15.752], [1.075, 6.408, 17.605], [1.667, 9.88, 19.577], [8.72, 4.236, 21.785], [6.984, 7.089, 23.794], [1.726, 4.234, 21.782], [8.771, 2.878, 16.369], [10.472, 4.281, 23.739], [3.475, 4.284, 23.74], [2.736, 8.273, 18.806], [8.663, 3.632, 11.399], [3.308, 7.385, 15.908], [5.725, 5.731, 14.96], [3.228, 4.351, 15.613], [8.578, 4.508, 17.539], [5.835, 4.495, 17.554], [6.781, 7.61, 14.2], [5.425, 7.69, 12.535], [0.234, 9.618, 17.797], [5.006, 5.232, 12.76], [2.82, 5.989, 12.97], [6.996, 6.268, 17.077], [3.767, 4.324, 11.349], [6.214, 0.127, 16.285], [3.664, 1.255, 14.409], [10.195, 7.724, 16.735], [0.487, 2.241, 13.368], [6.151, 8.364, 16.142], [10.366, 9.636, 15.205], [6.874, 2.052, 13.499]]}, "structure_after_r2SCAN": {"cell_angstrom": [10.5, 10.5, 29.0], "elements": "O Si O O Si O O O Si O O O Si Si O O Si O O Si Si Si O O O O O O O Si Si O O Si O Si Si O Si O O O O O O O Si O O Si O Si O Si O Si O O O Si O O O Si O O Si Si O O O O O O Hf O O Hf O Hf O Hf O O Hf O O O O O O Hf O O Hf Hf O O Hf O Hf O O O O O O Hf Hf Hf O Hf O Hf Hf O Hf O O O O Hf O O O Hf Hf O O Hf O O O Hf O O Hf O O O Hf O O O O O O O O O Yb O O Yb O Yb O Yb Yb Yb Yb O O Yb", "tags": "11101001111001111000000001101101110011010000100011111010011010010000101122212222121121212211212111112211211111222112112211221221122212111222122111111111111111111111", "positions_angstrom": [[10.428, -0.136, 12.609], [0.192, 10.113, 11.038], [5.983, 6.152, 9.139], [5.727, 4.44, 7.294], [5.108, 8.643, 11.306], [9.86, 3.636, 5.894], [4.069, 10.345, 7.633], [8.868, 6.294, 10.511], [9.754, 5.353, 14.41], [6.794, 3.71, 9.566], [5.161, 3.01, 13.558], [3.89, 1.062, 5.29], [5.192, 7.603, 6.078], [6.89, -0.03, 9.619], [1.357, 4.954, 10.437], [3.177, 5.884, 9.051], [1.599, 6.088, 9.298], [2.062, 2.992, 5.643], [9.553, 6.292, 6.052], [6.739, 4.906, 8.452], [4.602, 10.347, 6.088], [10.162, 10.208, 6.52], [0.714, 2.523, 7.831], [4.682, 3.587, 5.206], [3.867, 2.398, 7.549], [7.06, 5.534, 12.304], [2.458, 1.186, 12.399], [0.279, 1.008, 5.723], [7.625, 1.193, 10.598], [9.739, 7.548, 9.944], [3.622, 2.554, 5.929], [0.842, 7.328, 10.05], [4.173, 9.916, 11.731], [8.504, 5.247, 11.714], [6.201, 0.14, 6.255], [4.479, 6.776, 8.922], [9.44, 9.989, 13.915], [0.115, 1.143, 10.378], [4.22, 1.172, 8.575], [3.247, 1.122, 9.838], [7.399, 4.626, 5.318], [4.439, 8.884, 5.38], [8.222, 4.952, 7.765], [5.248, 6.187, 5.284], [5.763, 1.004, 9.053], [1.017, 6.368, 7.76], [5.783, 4.693, 5.702], [9.318, 7.638, 8.388], [1.805, 1.623, 14.87], [2.311, 4.652, 11.803], [1.722, 9.708, 10.782], [2.903, 0.265, 11.183], [1.312, 3.764, 12.651], [8.778, 4.847, 6.219], [0.568, 6.205, 14.822], [7.301, 9.563, 6.758], [8.658, 9.953, 5.979], [8.984, 1.072, 14.13], [5.911, 0.332, 14.025], [10.303, 7.266, 7.144], [6.457, 9.367, 10.698], [10.142, 0.188, 8.074], [4.367, 7.405, 7.449], [7.972, 2.742, 10.093], [7.586, 9.566, 8.361], [0.325, 8.695, 6.49], [10.347, 1.604, 8.842], [0.586, 2.57, 6.215], [8.996, 2.496, 8.89], [6.732, 8.081, 6.356], [9.563, 9.039, 10.59], [4.366, 7.926, 10.053], [8.924, 9.291, 21.475], [5.424, 6.568, 21.674], [1.925, 8.042, 23.06], [7.935, 0.945, 16.966], [3.666, 1.647, 23.484], [10.671, 0.206, 21.954], [5.417, 4.039, 21.478], [10.671, 5.455, 21.961], [8.617, 6.297, 15.161], [5.426, 8.042, 23.064], [7.254, 5.147, 19.788], [4.812, 1.671, 16.245], [7.172, 0.204, 21.961], [5.161, 9.922, 17.727], [7.17, 1.644, 23.489], [0.215, 0.189, 19.889], [10.674, 9.338, 23.427], [1.922, 6.568, 21.672], [4.617, 2.813, 19.021], [9.496, 0.487, 18.284], [1.921, 1.318, 21.668], [9.615, 5.546, 12.817], [8.918, 2.791, 23.065], [9.009, 4.217, 19.3], [3.568, 0.1, 19.886], [10.412, 1.475, 16.702], [5.324, 3.629, 15.628], [3.521, 5.463, 19.773], [1.919, 2.79, 23.061], [7.177, 9.338, 23.437], [8.249, 8.973, 13.677], [2.273, 0.651, 17.857], [3.674, 6.898, 23.484], [5.453, 6.578, 18.155], [7.221, 2.845, 15.136], [4.156, 1.112, 18.214], [1.435, 0.115, 16.094], [5.284, 4.638, 19.219], [10.671, 1.643, 23.485], [3.672, 5.455, 21.959], [8.923, 6.569, 21.673], [2.521, 5.782, 15.119], [1.828, 6.367, 19.126], [8.921, 1.321, 21.672], [9.079, 7.968, 19.704], [0.527, 7.912, 19.683], [3.676, 9.34, 23.435], [10.675, 6.896, 23.488], [10.615, 5.316, 19.792], [4.542, 8.04, 17.244], [5.429, 9.289, 21.479], [5.422, 1.317, 21.675], [8.289, 9.543, 18.961], [8.925, 8.042, 23.062], [7.171, 5.454, 21.962], [9.838, 3.758, 14.741], [8.834, 7.043, 17.971], [3.671, 0.204, 21.958], [7.162, 4.086, 23.438], [1.928, 9.289, 21.474], [9.106, 2.338, 18.958], [5.418, 2.792, 23.063], [3.183, 9.942, 15.475], [1.4, 6.201, 17.232], [1.854, 9.655, 19.319], [8.913, 4.041, 21.48], [7.176, 6.894, 23.489], [1.919, 4.039, 21.478], [8.852, 2.68, 16.275], [10.664, 4.086, 23.435], [3.667, 4.089, 23.436], [2.932, 8.049, 18.587], [8.575, 3.58, 11.373], [3.574, 7.211, 15.757], [5.87, 5.496, 14.849], [3.39, 4.16, 15.633], [8.744, 4.394, 17.307], [6.059, 4.237, 17.373], [6.881, 7.373, 14.026], [5.392, 7.629, 12.502], [0.414, 9.405, 17.567], [5.009, 5.07, 12.743], [2.852, 5.742, 13.046], [7.171, 6.041, 16.894], [3.764, 4.217, 11.281], [6.379, -0.081, 16.059], [3.807, 1.023, 14.199], [10.325, 7.538, 16.492], [0.55, 2.082, 13.356], [6.341, 8.154, 15.995], [10.466, 9.418, 15.045], [7.001, 1.868, 13.311]]}, "run_times": ["melt and quench of 2 cells with the learned potential PET-MAD, 64 runs (164 atoms): 2,050 to 5,884 s each on 4 vCPUs (AMD EPYC, Intel Xeon).", "r²SCAN relaxation in VASP, 128 runs (164 atoms): 921 to 14,231 s each on 16 vCPUs (AMD EPYC, Intel Xeon).", "HSE06 single point in VASP, 4 runs (164 atoms): 1,206 to 1,840 s each on 16 vCPUs (AMD EPYC)."]}